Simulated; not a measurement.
{"formula": "Pd6AuIn", "space_group": "C2/m", "property": "relaxed structure and formation energy", "method": {"name": "r²SCAN", "program": "dft", "known_error": "On alloys and other crystals with few anions or none in our tests, it missed measured formation enthalpies by 0.05 eV per atom and volumes by 1.5% on average. Its competing phases and elements may have used any of our builds. Put on one zero, their energies agreed within 0.13 meV per atom in nine of ten, but about one magnetic run in fifty ended in another state."}, "notes": ["A learned potential took the relaxation's first steps, and DFT finished it. No distortion of lower symmetry was looked for, except any that an order of spins or orbitals brings, so the crystal may be unstable against one.", "The values with spin–orbit coupling rest on a further run, with no atom moved. All the others leave it out.", "The hull is built from a list of measured and predicted phases of these elements, in the same method. Most of those were relaxed by a learned potential and then loosely by DFT, which in a few left the potential's cell as it was.", "In our tests the cohesive energies of 22 transition metals missed by 0.4 eV per atom on average, and a compound carries its elements' errors in proportion.", "The states at the Fermi level are averaged over about 0.1 eV.", "A label such as Pd1 counts that element's sites, in the structure's order.", "The formation energy is relative to fcc Pd (ferromagnetic in r²SCAN, unlike the real metal; the moments lower that metal by about 10 meV per Pd atom), fcc Au and tetragonal In."], "caution": "Some of these results are doubtful; see the notes after them.", "values": {"formation_energy_eV_per_atom": -0.291, "energy_above_hull_meV_per_atom": 0, "cohesive_energy_eV_per_atom": 4.09, "band_gap_eV": 0.0, "states_at_fermi_level_per_eV_per_atom": 0.63, "unenhanced_sommerfeld_coefficient_mJ_per_K2_per_mol_of_atoms": 1.47, "density_g_per_cm3": 12.53, "volume_Å3_per_atom": 15.74, "magnetic_order": "none", "formation_energy_with_spin_orbit_eV_per_atom": -0.294, "band_gap_with_spin_orbit_eV": 0.0, "states_at_fermi_level_with_spin_orbit_per_eV_per_atom": 0.63, "dimensions_of_bonding": 3, "is_polar": false, "nearest_neighbours_Å": {"Pd–Au": 2.8, "Pd–Pd": 2.8, "Pd–In": 2.81}, "neighbours": {"Pd1": "8 Pd (2 at 2.80, 3 at 2.81 and 3 at 2.82 Å), 3 Au (1 at 2.80 and 2 at 2.82 Å) and 1 In at 2.81 Å [cuboctahedron]", "Pd2": "8 Pd (2 at 2.80, 4 at 2.81 and 2 at 2.83 Å), 1 Au at 2.81 Å and 3 In (2 at 2.81 and 1 at 2.83 Å) [cuboctahedron]", "Pd3": "8 Pd (5 at 2.81 and 3 at 2.82 Å), 2 In at 2.81 Å and 2 Au at 2.81 Å [cuboctahedron]", "Au": "12 Pd (2 at 2.80, 6 at 2.81 and 4 at 2.82 Å) [cuboctahedron]", "In": "12 Pd (10 at 2.81 and 2 at 2.83 Å) [cuboctahedron]"}, "shortest_distances_of_other_pairs_Å": {"Au–In": 3.96, "Au–Au": 3.98, "In–In": 3.98}, "lowest_mixture_of_other_formulas": [{"formula": "Pd8Au2In", "space_group": "C2/m", "share_of_atoms": 0.688, "formation_energy_eV_per_atom": -0.236, "structure_is_by_analogy": true}, {"formula": "Pd4In", "space_group": "I4/m", "share_of_atoms": 0.312, "formation_energy_eV_per_atom": -0.414, "structure_is_from": "our own calculations"}], "energy_above_that_mixture_meV_per_atom": 0}, "structure": {"cell": {"a": 8.911, "b": 3.983, "c": 7.926, "beta": 116.45}, "sites": [["Pd", "4i", 0.2488, 0, 0.8748], ["Pd", "4i", 0.2507, 0, 0.3738], ["Pd", "4i", 0.4984, 0, 0.7491], ["Au", "2a", 0, 0, 0], ["In", "2c", 0, 0, 0.5]], "relaxed_in": "r²SCAN", "before_relaxation": {"source": "a guess, made by putting other elements into another crystal's structure, and relaxing or resizing it with learned potentials", "space_group": "C2/m", "cell": {"a": 8.735, "b": 4.053, "c": 8.022, "beta": 117.29}, "sites": [["Pd", "4i", 0.2489, 0, 0.8736], ["Pd", "4i", 0.2505, 0, 0.3747], ["Pd", "4i", 0.4999, 0, 0.7495], ["Au", "2a", 0, 0, 0], ["In", "2c", 0, 0, 0.5]]}}, "notes_on_the_results": {"notes": ["Learned potentials relaxed some other structures of this formula and put them higher, and DFT didn't calculate them, so one may still be lower. The nearest is in space group P-6m2, and is estimated to lie about 30 meV per atom higher.", "The relaxed crystal is itself among the listed phases, one built by analogy with a form of Pd₆AuCd.", "No lower state came from starting with parallel spins."]}, "run_times": {"relaxation_and_ground_state": ["The learned potential PET-MAD, first guess at the structure, which DFT may not use (8 atoms): 12 s on 4 vCPUs (AMD EPYC).", "r²SCAN single point, 4 runs (8 atoms): from 12 s (288 k-points, light settings) to 22 s (288 k-points, spin-polarised, light settings) on 4 vCPUs (AMD EPYC), summing to 68 s.", "r²SCAN single point (8 atoms, 800 k-points): 13 s on 16 vCPUs (AMD EPYC).", "r²SCAN relaxation, 2 runs (8 atoms, 6 steps): 13 s (375 k-points) and 20 s (800 k-points) on 16 vCPUs (AMD EPYC).", "r²SCAN single point with band energies (8 atoms, 400 k-points, bands at 482 k-points): 16 s on 16 vCPUs (AMD EPYC).", "r²SCAN single point with density of states (8 atoms, 192 k-points, 1,536-point k-mesh for the density of states): 15 s on 16 vCPUs (AMD EPYC).", "r²SCAN+SOC single point with density of states (8 atoms, 192 k-points, 1,536-point k-mesh for the density of states): 49 s on 16 vCPUs (AMD EPYC).", "Together these used 39 vCPU-minutes."]}}